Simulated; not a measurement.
{"formula": "MgZn7Se8", "space_group": "F-43m", "property": "Raman spectrum", "method": {"name": "harmonic modes at Γ, from force constants, Born charges and Raman tensors by perturbation theory in r²SCAN, with Placzek's formula for a powder's areas at 532 nm and 300 K, off resonance", "program": "The DFT code, with our own scripts for the modes, their symmetries and their areas", "known_error": "In our tests on 40 insulators, half of 110 measured Raman lines were met within 1.4%, and nine in ten within 7%; the line of largest area was the one that is measured strongest in 8 of 10 crystals (whose spectra we took from memory), and no efficiency was set against a measured one."}, "notes": ["Strongest means of largest area. Widths aren't calculated, and a narrow line may stand taller.", "Only a few kinds of bond are examined in naming a mode's motion, so it may also stretch others.", "The remaining notes are on the crystal's structure and ground state.", "The gap in r²SCAN is typically 20 to 30% too narrow, by our tests."], "caution": "Some of these results are doubtful; see the notes after them.", "structure": {"cell": {"a": 11.402}, "sites": [["Mg", "4a", 0, 0, 0], ["Zn", "4b", 0.5, 0.5, 0.5], ["Zn", "24g", 0, 0.25, 0.25], ["Se", "16e", 0.128, 0.128, 0.128], ["Se", "16e", 0.6251, 0.6251, 0.6251]], "relaxed_in": "r²SCAN", "starting_structure": "an ordered model of a disordered alloy, made by putting other elements into a structure from the Materials Project or the Crystallography Open Database and relaxing it with the learned potential PET-OMat"}, "values": {"lines_allowed_by_symmetry": 14, "strongest_line_cm-1": 58, "strongest_line_percent_of_area": 27, "strongest_line_efficiency_1e-9_per_cm_per_sr": 16, "total_efficiency_1e-9_per_cm_per_sr": 58, "lines": [{"frequency_cm-1": 55, "symmetry": "E", "area_percent_of_strongest": 10, "kinetic_energy_and_motion": "Zn 52%, Se 48%"}, {"frequency_cm-1": 58, "symmetry": "T2", "area_percent_of_strongest": 100, "kinetic_energy_and_motion": "Se 55%, Zn 38%"}, {"frequency_cm-1": 75, "symmetry": "T2", "area_percent_of_strongest": 92, "kinetic_energy_and_motion": "Se 47%, Zn 46%"}, {"frequency_cm-1": 171, "symmetry": "A1", "area_percent_of_strongest": 52, "kinetic_energy_and_motion": "Zn 61%, Se 39%"}, {"frequency_cm-1": 173, "symmetry": "T2", "area_percent_of_strongest": 9, "kinetic_energy_and_motion": "Zn 55%, Se 44%"}, {"frequency_cm-1": 191, "symmetry": "E", "area_percent_of_strongest": 9, "kinetic_energy_and_motion": "Se 98%"}, {"frequency_cm-1": 192, "symmetry": "A1", "area_percent_of_strongest": 3, "kinetic_energy_and_motion": "Se 100%"}, {"frequency_cm-1": 198, "symmetry": "T2", "area_percent_of_strongest": 44, "kinetic_energy_and_motion": "Zn 51%, Se 49%; stretches Zn–Se"}, {"frequency_cm-1": 199, "symmetry": "T2", "area_percent_of_strongest": 13, "kinetic_energy_and_motion": "Zn 80%, Se 19%; stretches Zn–Se"}, {"frequency_cm-1": 204, "symmetry": "T2", "area_percent_of_strongest": 6, "kinetic_energy_and_motion": "Se 54%, Zn 46%; stretches Zn–Se"}, {"frequency_cm-1": 204, "symmetry": "E", "area_percent_of_strongest": 10, "kinetic_energy_and_motion": "Se 54%, Zn 46%; stretches Zn–Se"}, {"frequency_cm-1": 210, "symmetry": "T2", "area_percent_of_strongest": 6, "kinetic_energy_and_motion": "Se 58%, Zn 42%; stretches Zn–Se"}, {"frequency_cm-1": 210, "symmetry": "A1", "area_percent_of_strongest": 3, "kinetic_energy_and_motion": "Se 62%, Zn 38%; stretches Zn–Se"}, {"frequency_cm-1": 311, "symmetry": "T2", "area_percent_of_strongest": 8, "kinetic_energy_and_motion": "Mg 82%, Se 17%; stretches Mg–Se"}], "optical_modes_by_where_symmetry_allows_them": {"Raman": "3A1 + 3E", "Raman and infrared": "8T2", "neither Raman nor infrared": "4T1"}, "mean_electronic_permittivity": 6.11}, "ground_state": {"method": "r²SCAN", "program": "dft", "energy_above_hull_meV_per_atom": 9, "magnetic_order": "none"}, "notes_on_the_results": {"notes": ["The line at 75 cm⁻¹ is 92% as strong as the strongest, so a small error could make them change places.", "With a least direct gap of only 1.95 eV in r²SCAN, the Raman strengths are rough, and in our test a gap of 1.2 eV gave ZnO the wrong strongest line. They grow fast as a gap narrows, so any error in the gap shows in them, and a laser of 2.33 eV that is near the real gap, or above it, gives other strengths, by resonance.", "Polar modes are given at their transverse frequencies, with only the Raman area that is scattered within about 15 cm⁻¹ of those. Their longitudinal and oblique waves scatter at other frequencies, up to 320 cm⁻¹, and are left out of the lines, the total and the shares.", "A separate calculation of its harmonic spectrum, by frozen waves, found no imaginary mode at its own wavevectors."]}, "run_times": {"this_property": ["r²SCAN DFPT Γ-point phonons, permittivity and Born charges with their ground state (16 atoms, 4×4×4 k-mesh, further k-points of its own for the field's response): 81 s on 16 vCPUs (AMD EPYC).", "r²SCAN DFPT Raman tensors and χ⁽²⁾ with their ground state (16 atoms, 3×3×3 k-mesh, 5×5×5 k-mesh for the density and further k-points of its own for the field's response): 10 min on 16 vCPUs (AMD EPYC).", "Together these used 3.1 vCPU-hours."]}}